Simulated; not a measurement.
{"formula": "VCr2AlB4", "space_group": "Pmmm", "property": "surface energy and work function", "of": {"face": "(0 1 0)", "terminations": ["VCr2, with AlB4 at 1.49 Å beneath it as cut", "AlB4, with VCr2 at 1.49 Å beneath it as cut"]}, "method": {"name": "r²SCAN on a slab", "program": "dft", "known_error": "In our r²SCAN tests on four faces of Fe and Ni, work functions were 0.25 to 1.0 eV too low, and Fe's mean surface energy matched measurement; other magnets' are untested."}, "notes": ["The slab was started in the crystal's magnetic order, and no other was tried at the face.", "The surface stress is rough: in our test on one face of a metal, it went from 0.8 to 1.9 N/m with the mesh and the thickness.", "The moments are sizes, for each element's outermost atoms, however deep those lie. Each is within a sphere whose radius is about 0.4 of its atom's shortest bond, so a change in that bond at the face changes the value by that alone.", "The cut breaks 25.2 Cr–B (2.15 to 2.19 Å), 25.2 V–B (2.27 to 2.33 Å), 16.8 Cr–Al (2.64 Å), 8.4 Cr–Cr (2.97 Å) and 4.2 V–V (2.97 Å) bonds per nm², for the two new faces together.", "The slab's two sides differ, so its energy and stress are their means, and any pair of numbers is in the order of the terminations.", "The slab is bare and stoichiometric. A learned potential (PET-OMat) chose its cut and starting positions, from which r²SCAN relaxed it, with its middle held. A reconstruction may have been missed, and no other thickness was tried.", "The remaining notes are on the crystal's structure and ground state.", "r²SCAN can give a metal moments that are too large, or that the real one lacks, and can choose the wrong order."], "values": {"mean_surface_energy_J_per_m2": 3.34, "work_function_eV": [4.55, 4.94], "mean_tensile_surface_stress_averaged_over_directions_N_per_m": 0.9, "outer_atoms_move_out_from_slab_middle_A": [{"V": -0.1, "Cr": 0.09}, {"Al": -0.17, "B": {"least": -0.06, "greatest": 0.08}}], "moment_within_spheres_of_topmost_atoms_μB": [{"Cr": 3.1}, {"Cr": 0.96}], "their_moment_within_spheres_in_the_crystal_μB": [{"Cr": 1.2}, {"Cr": 1.2}]}, "structure": {"cell": {"a": 2.944, "b": 2.972, "c": 8.084}, "sites": [["V", "1a", 0, 0, 0], ["Cr", "2s", 0.5, 0, 0.301], ["Al", "1g", 0, 0.5, 0.5], ["B", "2r", 0, 0.5, 0.2213], ["B", "2t", 0.5, 0.5, 0.108]], "relaxed_in": "r²SCAN", "starting_structure": "a calculated one, made by putting other elements into a structure from the Materials Project or the Crystallography Open Database and relaxing it with the learned potential PET-OMat", "slab": {"atoms": 64, "thickness_A": 11.9, "surface_cell": {"a": 5.89, "b": 8.08, "gamma": 90.0}}}, "ground_state": {"method": "r²SCAN", "program": "dft", "energy_above_hull_meV_per_atom": 0, "magnetic_order": "antiferromagnetic"}, "run_times": {"this_property": ["The learned potential PET-OMat, first guess at the structure, which DFT may not use (16 atoms): 12 s on 4 vCPUs (Intel Xeon).", "The learned potential PET-OMat, screening and relaxations of candidate slabs, 3 runs (at most 96 atoms): from 34 s (1 face) to 3.0 min (12 faces) on 16 vCPUs (Intel Xeon), summing to 4.4 min.", "r²SCAN relaxation in a fixed cell, 4 runs (spin-polarised, cell with vacuum): from 70 s (32 atoms, 81 k-points, 4 steps) to 3.8 min (64 atoms, 35 k-points, 6 steps) on 16 vCPUs (Intel Xeon), summing to 9.4 min.", "r²SCAN single point, 8 runs (spin-polarised): from 31 s (16 atoms, 1,610 k-points) to 5.9 min (64 atoms, 70 k-points, cell with vacuum) on 16 vCPUs, summing to 17 min.", "Together these used 8.3 vCPU-hours.", "These runs were for 4 cuts of its faces together."]}}